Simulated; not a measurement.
{"conductor": "RuAl (CsCl type)", "boundary": "Σ5 (310)[001] symmetric tilt boundary", "disorientation_deg": 36.9, "guest": "S in place of Ru", "series": ["The resistance that guests add to the Σ5 (310)[001] symmetric tilt boundary of RuAl (CsCl type)", "The resistance that S adds to conductors' grain boundaries"], "method": "Landauer transmission at zero bias between two semi-infinite perfect crystals, from plane-wave PAW DFT in our DFT code, in r²SCAN, PBEsol and LAK (the meta-GGA of Lebeda, Aschebrock and Kümmel), all on one structure. The junction's potential comes from a slab of 102 atoms, with about 15 Å or more of each crystal, k-points that span 38 Å or more, a Gaussian smearing of 0.1 eV and no search for lower electronic states. Each crystal's potential comes from a bulk run of its own. The plane waves fade out smoothly around 450 eV in r²SCAN, 360 eV in PBEsol and 570 eV in LAK. The conductance per area, G, is averaged over the electrons' energies at 300 K, with the atoms at rest, and is summed over 594 inequivalent k-points in r²SCAN, which the program refined. With G₁ and G₂ the perfect crystals' ballistic conductances, the specific resistance is 1/G − (1/G₁ + 1/G₂)/2, a formula that takes the arriving electrons' directions to be randomised. 1 fΩ m² is 10⁻¹⁵ Ω m². Those sizes and methods are of the cell with 3.55 guests per nm². The clean boundary has the same cutoffs, in its own repeat.", "structure_found_by": "The clean boundary is flat, ordered and at 0 K. 759 trials on interatomic potentials, ranked by the learned potential PET-MAD, proposed its forms, at the crystal's own composition. r²SCAN relaxed the best in a periodic bicrystal, whose boundaries are about 13 Å apart, and this is the lowest that ended soundly, or the simplest that ties with it. It was then set between two perfect crystals at r²SCAN's lattice, which were held at the offset of that bicrystal's grains, and r²SCAN relaxed the 18 Å between them again, in a slab with about 7 Å or more of each. At 1.18 guests per nm², a learned potential proposed the guest's sites, r²SCAN relaxed 3 of them, and the lowest sound one was taken. Each denser cell starts from that site in a smaller repeat, with no new search, so it needn't be the lowest form at its coverage, and whether it would form wasn't calculated. Every cell was relaxed as a bicrystal with guests at one of its two boundaries, whose grains could part and slide, and then between perfect crystals as the clean one was. The guests are an ordered array, and not a random one. The dilute guest had no moment over 0.1 μB, so no cell has spin.", "tests": "On 15 ordered grain boundaries in 11 conductors, 25 Å of each crystal in the slab changed the resistance by at most 0.5%. Relaxing a region about 10 Å thicker around each of those boundaries changed its resistance by at most 2%. As a second code, SIESTA with TBtrans repeated 200 of our smaller ordered boundaries in PBEsol, on the same structures and by the same formula. Of those, 95 had a guest, and 183 were drawn at random. It gave no result on 2 more. Our DFT code's whole resistance differed from SIESTA's by a median 1.3%, and by at most 20%. In seven null tests, in which the guest was the host's own atom in a shaken supercell, the resistance came within 1.5% of the clean boundary's, and our margin for a real change is twice that. Without the refined run, what the guests add in the main method moved by a median 0.2% of the clean boundary's resistance, and by at most 3%, in 51 cells of 19 cases. A null test at copper's coherent twin was then 3.6% off, so without that run the margin is 7% at a boundary that reflects under a tenth.", "lab_check": "We found no usable measurement of what a known amount of an impurity adds to a boundary's resistance. On elemental metals' clean boundaries this method missed its lab check, as in earlier studies, since real polycrystals resisted up to several times as much.", "the_dilute_site": {"about": "In r²SCAN, PBEsol and RPBE, on r²SCAN's structures, scaled to each method's lattice, at a fixed length and at 0 K. A negative energy favours the boundary over the guest's lowest such site in the bulk. In 20 tests, twice the area moved such an energy by about 0.04 eV on average (3 to 6% of the mean size), and by 0.2 eV at most. The lab check above isn't of these energies.", "sort": "in place of Ru", "distance_from_the_boundary's_plane_A": 0.3}, "by_coverage": [{"guests_per_nm2": 1.18, "guests'_spacing_along_their_rows_and_between_those_A": [8.9, 9.5], "doubts": ["Some of these results are doubtful; see the notes after them."], "results": {"r²SCAN": {"specific_resistance_fOhm_m2": 2.14, "conductance_per_fOhm_m2": 0.3443, "perfect_crystal's_ballistic_conductance_per_fOhm_m2": 1.31, "percent_of_channels_reflected": 73.7, "program's_estimate_of_the_k_sum's_error_in_the_conductance_percent": 0.7}, "PBEsol": {"specific_resistance_fOhm_m2": 2.0, "conductance_per_fOhm_m2": 0.3622, "perfect_crystal's_ballistic_conductance_per_fOhm_m2": 1.31, "percent_of_channels_reflected": 72.4, "program's_estimate_of_the_k_sum's_error_in_the_conductance_percent": 0.7}, "LAK": {"specific_resistance_fOhm_m2": 2.32, "conductance_per_fOhm_m2": 0.3237, "perfect_crystal's_ballistic_conductance_per_fOhm_m2": 1.3, "percent_of_channels_reflected": 75.1, "program's_estimate_of_the_k_sum's_error_in_the_conductance_percent": 0.6}}, "clean_boundary's_specific_resistance_fOhm_m2": {"r²SCAN": 2.39, "PBEsol": 2.24, "LAK": 2.57}, "added_resistance_fOhm_m2": {"r²SCAN": -0.25, "PBEsol": -0.25, "LAK": -0.25}, "added_as_percent_of_the_clean": {"r²SCAN": -11, "PBEsol": -11, "LAK": -10}, "agreement": "All 3 methods with a value have it lower the resistance, by 10% to 11%.", "in_r²SCAN": {"guest's_neighbours_within_1.25_times_its_shortest_bonds_A": {"Al": [2.28, 2.57], "Ru": [2.28, 2.28, 2.4, 2.4]}, "widening_over_the_clean_boundary_A": 0.06, "grains'_slide_from_the_start_A": 0.19, "largest_change_in_a_distance_under_3.5_A_from_the_start_A": 0.09, "guest's_Bader_charge_e": -1.05}, "notes_on_the_results": {"doubts": ["In r²SCAN and PBEsol and LAK this cell or the clean one lacks the second, refined self-consistent run, so their difference is less sure.", "In the transmission's longer slab r²SCAN leaves a force of 0.11 eV/Å on a relaxed atom."]}}, {"guests_per_nm2": 3.55, "guests'_spacing_along_their_rows_and_between_those_A": [3.0, 9.4], "doubts": ["Some of these results are doubtful; see the notes after them."], "results": {"r²SCAN": {"specific_resistance_fOhm_m2": 2.43, "conductance_per_fOhm_m2": 0.3128, "perfect_crystal's_ballistic_conductance_per_fOhm_m2": 1.31, "percent_of_channels_reflected": 76.1, "program's_estimate_of_the_k_sum's_error_in_the_conductance_percent": 0.9}, "PBEsol": {"specific_resistance_fOhm_m2": 2.33, "conductance_per_fOhm_m2": 0.324, "perfect_crystal's_ballistic_conductance_per_fOhm_m2": 1.31, "percent_of_channels_reflected": 75.3, "program's_estimate_of_the_k_sum's_error_in_the_conductance_percent": 0.8}, "LAK": {"specific_resistance_fOhm_m2": 2.58, "conductance_per_fOhm_m2": 0.2982, "perfect_crystal's_ballistic_conductance_per_fOhm_m2": 1.3, "percent_of_channels_reflected": 77.1, "program's_estimate_of_the_k_sum's_error_in_the_conductance_percent": 0.8}}, "clean_boundary's_specific_resistance_fOhm_m2": {"r²SCAN": 2.39, "PBEsol": 2.24, "LAK": 2.57}, "added_resistance_fOhm_m2": {"r²SCAN": 0.04, "PBEsol": 0.08, "LAK": 0.02}, "added_as_percent_of_the_clean": {"r²SCAN": 2, "PBEsol": 4, "LAK": 1}, "agreement": "The change is within our margin of 3% in some of the methods.", "in_r²SCAN": {"guest's_neighbours_within_1.25_times_its_shortest_bonds_A": {"Al": [2.25, 2.69], "Ru": [2.27, 2.27, 2.38, 2.38]}, "widening_over_the_clean_boundary_A": 0.2, "grains'_slide_from_the_start_A": 0.79, "largest_change_in_a_distance_under_3.5_A_from_the_start_A": 0.46, "guest's_Bader_charge_e": "left out, as the program doubted its basins"}, "notes_on_the_results": {"doubts": ["From its start at the searched site the grains slid by 0.8 Å, and neighbours' distances changed by up to 0.5 Å. So the boundary has changed its form, and the added resistance includes that.", "In r²SCAN and PBEsol and LAK this cell or the clean one lacks the second, refined self-consistent run, so their difference is less sure.", "In the transmission's longer slab r²SCAN leaves a force of 0.11 eV/Å on a relaxed atom."]}}], "the_boundary": {"about": "In r²SCAN, for the clean boundary in the periodic bicrystal. A bond joins unlike atoms within 3.23 Å. An atom is disturbed if its neighbours lie, as a root mean square, over a tenth of the shortest bond from their places in either grain.", "lattice_constants_A": [2.983, 2.983, 2.983], "energy_J_m2": 1.424, "excess_volume_A3_per_A2": 0.25, "repeat's_area_A2": 28.1, "the_boundary's_plane_is": "no mirror or glide plane", "disturbed_atoms_per_nm2": 42.6, "net_bonds_missing_per_nm2": 21.3, "shortest_distances_A": {"bicrystal": {"Al–Al": 2.65, "Al–Ru": 2.41, "Ru–Ru": 2.57}, "bulk": {"Al–Al": 2.98, "Al–Ru": 2.58, "Ru–Ru": 2.98}}}, "structure_at_3.55_guests_per_nm2": {"guest's_place_among_the_atoms_between_counted_from_0": 19, "repeat_in_the_plane_A": [[2.983, 0.0, 0.0], [0.0, 9.4332, 0.0]], "lower_crystal": {"fills_the_heights_below_A": 3.131, "vectors_A": [[2.983, 0.0, 0.0], [0.0, 9.4332, 0.0], [0.0, -2.83, 0.9433]], "atoms_A": [["Ru", 1.493, 1.024, 6.433], ["Al", 2.984, 0.081, 8.319]]}, "atoms_between_A": [["Al", 0.001, 4.801, 3.596], ["Ru", 1.493, 0.076, 3.6], ["Al", 0.001, 1.975, 4.538], ["Ru", 1.493, 6.684, 4.546], ["Al", 0.001, 8.559, 5.508], ["Ru", 1.493, 3.87, 5.483], ["Ru", 1.493, 1.03, 6.406], ["Al", 0.001, 5.746, 6.445], ["Al", 0.001, 2.946, 7.342], ["Ru", 1.493, 7.608, 7.404], ["Al", 0.001, 0.067, 8.277], ["Ru", 1.493, 4.811, 8.346], ["Ru", 1.493, 2.013, 9.217], ["Al", 0.001, 6.624, 9.34], ["Al", 0.001, 3.871, 10.206], ["Ru", 1.493, 8.545, 10.211], ["Al", 0.001, 0.966, 10.871], ["Ru", 1.493, 5.634, 11.386], ["Al", 0.001, 7.658, 11.977], ["S", 0.001, 1.768, 12.969], ["Al", 0.001, 4.794, 13.313], ["Ru", 1.493, 9.392, 13.397], ["Ru", 1.493, 2.791, 14.334], ["Al", 0.001, 7.563, 14.639], ["Ru", 1.493, 5.605, 15.235], ["Al", 0.001, 0.899, 15.51], ["Al", 0.001, 3.817, 16.351], ["Ru", 1.493, 8.502, 16.368], ["Ru", 1.493, 1.935, 17.268], ["Al", 0.001, 6.586, 17.234], ["Ru", 1.493, 4.758, 18.212], ["Al", 0.001, 0.045, 18.247], ["Al", 0.001, 2.872, 19.159], ["Ru", 1.493, 7.569, 19.144], ["Al", 0.001, 5.692, 20.103], ["Ru", 1.493, 0.983, 20.109], ["Al", 0.001, 8.524, 21.036], ["Ru", 1.493, 3.809, 21.053]], "upper_crystal": {"fills_the_heights_above_A": 21.515, "vectors_A": [[-2.983, 0.0, 0.0], [0.0, -9.4332, 0.0], [0.0, 2.83, 0.9433]], "atoms_A": [["Ru", 1.493, 1.925, 17.27], ["Al", 0.001, 2.868, 19.157]]}}, "run_times": ["r²SCAN relaxation between two leads, in our DFT code (66 atoms): 15 s on one H200.", "r²SCAN relaxation of a bicrystal and its third vector, in our DFT code (156 atoms): 229 s on 32 vCPUs (AMD EPYC 9755).", "r²SCAN relaxation of a bicrystal and its third vector, in our DFT code (156 atoms): 15 s on one H200.", "r²SCAN relaxation between two leads, in our DFT code, 2 runs (66 to 198 atoms): 99 to 346 s each on 32 vCPUs (AMD EPYC 9755, Intel Xeon).", "r²SCAN transmission in our DFT code, 3 runs (102 to 306 atoms): 42 to 259 s each on one H100.", "PBEsol transmission in our DFT code, 2 runs (102 to 306 atoms): 82 to 250 s each on one H100.", "LAK transmission in our DFT code, 2 runs (102 to 306 atoms): 69 to 314 s each on one H100.", "PBEsol transmission in our DFT code (102 atoms): 696 s on 32 vCPUs (Intel Xeon).", "LAK transmission in our DFT code (102 atoms): 1,128 s on 32 vCPUs (Intel Xeon).", "r²SCAN relaxation of a bicrystal and its third vector, in our DFT code, 2 runs (52 atoms): 48 to 74 s each on 16 vCPUs (AMD EPYC)."]}